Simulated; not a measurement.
{"formula": "Ba6RhIn2", "space_group": "P2_1/c", "property": "orbital make-up of the electronic states", "method": {"name": "r²SCAN, with Löwdin's projections of the states", "program": "our DFT code", "known_error": "In our tests on 61 crystals, our DFT code and VASP agreed within 0.05 eV on a centre and 1 point on a share nine times in ten, but another choice of orbitals often changes a share by 10 to 60% of itself, and typically moves a centre by 0.1 eV, or by 0.3 for an early metal's d and 0.7 for a metal's p."}, "notes": ["Our DFT code projects the states on free atoms' orbitals, made orthogonal by Löwdin's method, and our own script averages over energy, so counts and shares are approximate.", "A shell's centre is the mean energy of the middle 80% of its filled states, over all its element's atoms, and its marks are the means around their 10% and 90% points. Its count includes its share of the bonds, so a formally empty shell has one too.", "Energies are from the Fermi level, and states are counted down to −12 eV, or −17 for Ba 5p, In 5s and In 5p. A shell may have gaps between its marks, so its centre is a mean and needn't be a level. Weight in a distant band can pull a mark far out, and the centre too.", "Densities of states are of both spins, and are converged to about 5%, except beside narrow peaks and in dips. Those at the Fermi level are averaged over about 0.1 eV, so beside a steep edge they take in its tail.", "The rest of the states lies in shells that aren't named, such as most elements' outer s, or in no orbital, as between the atoms. Most metals' empty p shells aren't projected on, so their neighbours' counts and shares take in part of that weight.", "The empty d shell of Ba is projected on for the shares, and not for the counts.", "The d shell of Ba is wide enough to take in part of the neighbours' states, so its weight at the Fermi level can be too high.", "These states are calculated without spin–orbit coupling, which would split Ba 5p and In 5p.", "The remaining notes are on the crystal's structure and ground state.", "r²SCAN can give a metal moments that are too large, or that the real one lacks, and can choose the wrong order."], "structure": {"cell": {"a": 8.119, "b": 8.847, "c": 14.216, "beta": 124.77}, "sites": [["Ba", "4e", 0.1508, 0.0231, 0.2469], ["Ba", "4e", 0.2269, 0.7007, 0.0508], ["Ba", "4e", 0.3555, 0.1773, 0.0492], ["Rh", "2a", 0, 0, 0], ["In", "4e", 0.2759, 0.0867, 0.7487]], "relaxed_in": "r²SCAN", "starting_structure": "a calculated one from the Alexandria database"}, "values": {"filled_shells": {"Ba 5p": {"electrons_per_atom": 6.0, "centre_eV": -14.22, "lower_mark_eV": -14.5, "upper_mark_eV": -14.0}, "Rh 4d": {"electrons_per_atom": 9.1, "centre_eV": -1.97, "lower_mark_eV": -2.1, "upper_mark_eV": -1.7}, "In 5s": {"electrons_per_atom": 1.7, "centre_eV": -4.86, "lower_mark_eV": -5.4, "upper_mark_eV": -3.8}, "In 5p": {"electrons_per_atom": 3.2, "centre_eV": -0.71, "lower_mark_eV": -2.7, "upper_mark_eV": -0.2}}, "states_at_the_fermi_level_per_eV_per_atom": 0.46, "mean_states_per_eV_per_atom_in_ranges_from_the_fermi_level": {"−1.5 to 0 eV": 0.8, "−0.3 to 0 eV": 0.78, "0 to 0.3 eV": 0.6, "0 to 1.5 eV": 1.1}, "shares_at_the_fermi_level_percent": {"Ba 5d": 47, "In 5p": 38, "Rh 4d": 2, "In 5s": 1, "the rest": 13}, "states_at_the_fermi_level_per_eV_per_atom_of_its_element": {"Ba 5d": 0.32, "Rh 4d": 0.066, "In 5s": 0.013, "In 5p": 0.78}}, "ground_state": {"method": "r²SCAN", "program": "our DFT code", "energy_above_hull_meV_per_atom": 18, "magnetic_order": "ferromagnetic"}, "notes_on_the_results": {"notes": ["Within 1.5 eV of the Fermi level the density of states, per eV and atom and averaged over about 0.1 eV, is highest (1.71) at +1.20 eV. Within 1.5 eV of the Fermi level it is lowest (0.37) at −1.35 eV."]}, "run_times": {"this_property": ["Our DFT code, r²SCAN single point with density of states, 2 runs (18 atoms, 60 k-points, 384-point k-mesh for the density of states, spin-polarised): 5.3 to 5.8 min each on 16 vCPUs (AMD EPYC).", "Of these, the runs added for the analysis of the shells (methods run: r²SCAN) used 85 vCPU-minutes.", "Of these, the runs added for the analysis of the Fermi level (methods run: r²SCAN) used 92 vCPU-minutes.", "A calculation may also rest on runs that weren't added for it."]}}